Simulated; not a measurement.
{"material": "amorphous SiO₂/largely crystalline HfO₂ with an oxide layer of 50% Ga and 50% Sc, at 3.6×10¹⁴ cations/cm²", "family": "thinner and thicker dipole layers between amorphous silica and largely crystalline hafnia", "design": {"dopant": "Sc", "codopant": "Ga", "share": 50, "cations": 4}, "added_cations_1e14_per_cm2": {"Ga": 1.81, "Sc": 1.81}, "method": "Learned potentials made this structure. NEP89 quenched the two films, and PET-MAD relaxed them, and then, with every mass set to 25 u, melted the middle of the stack at 5000 K, held it at 3200 K for 4.5 ps, cooled it to 1400 K in 9 ps and then to 100 K, and relaxed it. r²SCAN at 500 eV (PAW, Γ point, dipole correction) then relaxed it for up to 12 steps, towards 0.12 eV/Å. Atoms tagged 0 stayed where the potentials put them, and those tagged 2 moved as one body. The undoped stacks' and crystalline oxides' values were calculated beforehand in the DFT code, with the same PAW files. A threshold shift is the vacuum step of a blank, which is the same stack with a layer of HfO₂, less this stack's. The blank's layer has as many cations as this one. What HSE06 adds to the blank is taken from a blank with eight. No cell was tested for whether bonds still join the silica to the hafnia.", "check_against_measurements": "At this dose the method failed its check. With La, Al and Y, mean shifts from the blank were 0.165 V off, where predicting no shift gives 0.166, though the three came out in the measured order. From the stack with no layer, which wasn't the check's zero, they were 0.05 V off. The measured values were interpolated or scaled from other doses, and the other elements and quantities are unchecked at this one. No measured shift was compared for Ga. Measured with Sc alone, in other stacks: −0.05 V for a whole film of its oxide, with fixed charge taken out (Adachi et al., ECS Transactions 11(4), 157, 2007).", "limits": "There is no silicon channel, gate metal or fixed charge, and the layer was put at the interface by hand. The potentials have no explicit long-range electrostatics. PET-MAD's energies favour large dipoles more than r²SCAN's do, so it probably exaggerates differences between layers. The slab's free faces can set its gap. The melt's height is fixed by an assumed volume for each oxide, which the added thickness mostly repeats.", "note": "This is one small glass. Its step scatters from glass to glass by 0.6 to 1.2 V, depending on the layer, so only the mean of many is a prediction. A state's shares are as the DFT code divides it among the atoms, and another division would give other shares.", "zero_of_the_shifts": "The blank only adds HfO₂ to HfO₂, which should shift nothing, yet its vacuum step lies 0.21 ± 0.05 V from that of the stack with no layer, for an unknown cause. So the zero of these shifts is unsure by about that much, and those from the blank were mostly more negative than the measured ones. This layer's mean shift is negative from the blank and positive from the stack with no layer, so the calculation doesn't show which way it moves a threshold.", "threshold_shift_of_all_cells_V": {"mean": -0.055, "standard_error": 0.077, "cells": 127, "mean_from_the_stack_with_no_layer": 0.153}, "r2SCAN": {"vacuum_step_hafnia_less_silica_eV": -1.505, "slab_gap_eV": 4.223, "highest_filled_state_shares": {"O": 0.93, "Si": 0.03, "Hf": 0.02, "Ga": 0.0, "Sc": 0.02}, "lowest_empty_state_shares": {"O": 0.45, "Si": 0.01, "Hf": 0.46, "Ga": 0.05, "Sc": 0.03}, "threshold_shift_V": -0.037, "largest_force_left_eV_per_angstrom": 0.066, "dopants": {"Ga": {"effective_coordination_number": 3.95, "oxygen_bond_angstrom": 1.861, "share_of_its_oxygens_on_Si": 0.22, "share_of_its_oxygens_on_Hf": 0.78}, "Sc": {"effective_coordination_number": 3.46, "oxygen_bond_angstrom": 1.97, "share_of_its_oxygens_on_Si": 0.88, "share_of_its_oxygens_on_Hf": 0.25}}, "Si_O_Si_bridges": 39, "oxygens_on_one_Si": 18, "O_O_bonds": 0}, "structure_from_the_learned_potentials": {"cell_angstrom": [10.5, 10.5, 27.0], "elements": "O Si Si Si O O O Si O O O O O O O Si O O Si Si O O Si O O Si O O Si O Si O Si O Si O O O Si O O O O O Si Si O O O Si O O O O Si O O Si O O O O O Si O Si O Si Si Si O O O O O Hf O Hf O O Hf Hf Hf Hf Hf O O O Hf O O O O Hf O Hf O O O O O O O O O O O O O Hf O Hf Hf O Hf Hf O O O O Hf Hf O O O Hf O O Hf O Hf Hf Hf O O O Hf O O O O Hf O O O O Ga Ga O O O Sc Sc O", "tags": "1110101001101010110001001000111010000111111011110110101010000101001110101111211111112121212222212212122212221221222111112111222111222211221221211111111111", "positions_angstrom": [[0.401, 8.016, 13.023], [6.156, 8.683, 10.198], [0.619, 9.074, 11.844], [6.634, 8.382, 7.261], [5.307, 1.053, 12.356], [3.826, 2.789, 8.576], [6.783, 7.34, 10.792], [9.465, 2.589, 8.028], [0.504, 2.255, 7.565], [9.923, 7.6, 15.911], [10.192, 8.783, 10.504], [0.215, 10.23, 7.522], [4.555, 8.577, 10.368], [9.564, 5.928, 5.841], [6.752, 9.948, 11.006], [0.152, 10.073, 5.887], [3.249, 6.562, 11.58], [6.698, 2.528, 9.91], [8.408, 1.641, 5.592], [4.251, 2.934, 7.036], [5.741, 6.997, 7.263], [6.729, 9.751, 13.78], [5.97, 5.375, 7.184], [7.142, 5.053, 6.12], [7.334, 4.872, 11.18], [5.689, 0.572, 5.854], [8.088, 7.968, 6.718], [10.138, 7.206, 8.152], [1.933, 1.435, 11.254], [1.005, 5.221, 12.236], [6.465, 4.079, 10.083], [8.391, 1.663, 7.227], [3.63, 3.44, 10.028], [6.766, 9.087, 8.703], [2.854, 0.858, 5.9], [1.548, 0.157, 5.227], [4.211, 0.313, 5.184], [1.373, 0.842, 9.797], [10.282, 7.322, 9.739], [7.955, 1.124, 12.246], [4.93, 4.174, 10.805], [0.211, 0.078, 12.391], [2.465, 4.523, 10.09], [4.683, 4.481, 6.737], [7.931, 6.372, 11.412], [3.539, 8.169, 11.611], [4.475, 9.612, 16.828], [9.409, 2.226, 9.568], [3.076, 2.492, 5.974], [3.975, 1.349, 13.223], [1.229, 6.722, 10.022], [6.43, 4.784, 8.619], [9.168, 6.383, 10.386], [9.149, 4.119, 7.632], [2.12, 5.551, 16.114], [2.651, 0.53, 7.51], [2.15, 8.963, 11.334], [9.586, 7.378, 6.618], [9.504, 0.503, 5.193], [8.792, 3.213, 5.193], [6.974, 1.133, 5.003], [4.176, 8.529, 13.037], [6.045, 9.573, 6.348], [6.678, 0.211, 12.504], [5.433, 1.809, 6.89], [8.686, 4.574, 6.138], [0.974, 2.556, 11.904], [0.06, 0.958, 13.788], [1.957, 5.734, 11.044], [1.196, 0.878, 8.144], [2.666, 0.647, 12.548], [10.424, 8.464, 5.721], [8.303, 2.368, 18.432], [3.097, 1.75, 16.67], [1.292, 2.391, 18.296], [9.974, 6.722, 14.152], [10.111, 1.029, 20.182], [3.224, 3.412, 17.799], [4.843, 7.588, 18.409], [8.336, 7.887, 18.241], [5.026, 1.005, 16.56], [10.106, 3.82, 17.933], [10.19, 8.588, 17.61], [6.506, 8.52, 17.743], [6.611, 4.808, 21.57], [3.32, 4.443, 15.973], [4.863, 8.76, 21.935], [5.0, 2.254, 18.246], [4.863, 7.392, 20.464], [4.884, 5.637, 13.955], [3.107, 3.557, 19.984], [6.611, 6.276, 20.176], [10.115, 3.557, 19.987], [10.111, 4.806, 21.573], [3.109, 1.028, 20.179], [7.97, 3.354, 14.627], [4.858, 3.511, 21.935], [1.364, 8.756, 21.936], [8.476, 4.888, 17.95], [10.11, 6.276, 20.18], [1.65, 9.752, 17.126], [1.363, 3.51, 21.947], [1.36, 0.699, 21.997], [8.361, 0.703, 21.996], [3.747, 2.95, 13.418], [8.358, 5.954, 21.994], [6.618, 3.555, 19.987], [4.862, 0.701, 21.989], [6.639, 3.417, 13.329], [4.862, 2.142, 20.463], [6.619, 8.805, 19.981], [0.977, 1.07, 16.493], [1.36, 7.391, 20.461], [1.36, 5.953, 21.994], [8.362, 7.393, 20.462], [0.658, 3.69, 13.512], [6.834, 4.689, 15.868], [1.282, 7.536, 18.374], [1.364, 4.879, 17.426], [9.771, 0.065, 17.513], [10.111, 10.053, 21.567], [3.024, 8.428, 17.793], [4.997, 4.751, 17.772], [6.012, 7.602, 15.954], [3.113, 6.277, 20.18], [6.614, 10.057, 21.566], [10.113, 8.806, 19.98], [9.556, 2.265, 13.689], [6.805, 3.804, 17.804], [6.833, 10.415, 17.211], [1.36, 2.144, 20.471], [8.363, 2.146, 20.469], [3.11, 10.053, 21.566], [8.366, 3.511, 21.945], [1.312, 1.901, 14.519], [9.82, 2.553, 16.405], [3.11, 4.806, 21.571], [6.615, 1.028, 20.176], [6.972, 2.18, 16.163], [4.863, 5.953, 21.997], [8.365, 8.76, 21.937], [5.13, 5.759, 15.868], [3.11, 8.805, 19.979], [4.424, 0.602, 14.651], [10.324, 0.035, 15.06], [8.354, 6.756, 12.907], [8.323, 1.088, 17.098], [5.033, 4.153, 12.954], [3.334, 2.137, 10.849], [3.025, 6.912, 16.355], [1.192, 5.523, 14.815], [5.151, 9.001, 14.589], [7.99, 1.179, 10.314], [9.441, 4.685, 14.191]]}, "structure_after_r2SCAN": {"cell_angstrom": [10.5, 10.5, 27.0], "elements": "O Si Si Si O O O Si O O O O O O O Si O O Si Si O O Si O O Si O O Si O Si O Si O Si O O O Si O O O O O Si Si O O O Si O O O O Si O O Si O O O O O Si O Si O Si Si Si O O O O O Hf O Hf O O Hf Hf Hf Hf Hf O O O Hf O O O O Hf O Hf O O O O O O O O O O O O O Hf O Hf Hf O Hf Hf O O O O Hf Hf O O O Hf O O Hf O Hf Hf Hf O O O Hf O O O O Hf O O O O Ga Ga O O O Sc Sc O", "tags": "1110101001101010110001001000111010000111111011110110101010000101001110101111211111112121212222212212122212221221222111112111222111222211221221211111111111", "positions_angstrom": [[0.413, 7.877, 12.999], [6.137, 8.552, 10.153], [0.599, 8.926, 11.809], [6.634, 8.382, 7.261], [5.258, 0.796, 12.295], [3.826, 2.789, 8.576], [6.718, 7.155, 10.666], [9.465, 2.589, 8.028], [0.504, 2.255, 7.565], [9.821, 7.335, 15.786], [10.132, 8.629, 10.511], [0.215, 10.23, 7.522], [4.529, 8.449, 10.279], [9.564, 5.928, 5.841], [6.79, 9.727, 11.033], [0.152, 10.073, 5.887], [3.19, 6.428, 11.543], [6.626, 2.43, 9.814], [8.408, 1.641, 5.592], [4.251, 2.934, 7.036], [5.741, 6.997, 7.263], [6.743, 9.612, 13.783], [5.97, 5.375, 7.184], [7.142, 5.053, 6.12], [7.319, 4.71, 11.155], [5.689, 0.572, 5.854], [8.088, 7.968, 6.718], [10.138, 7.206, 8.152], [1.927, 1.32, 11.218], [0.885, 5.133, 12.26], [6.428, 3.98, 10.035], [8.391, 1.663, 7.227], [3.598, 3.337, 10.047], [6.766, 9.087, 8.703], [2.854, 0.858, 5.9], [1.548, 0.157, 5.227], [4.211, 0.313, 5.184], [1.34, 0.761, 9.778], [10.239, 7.196, 9.728], [7.881, 1.018, 12.166], [4.9, 4.072, 10.797], [0.169, -0.068, 12.311], [2.382, 4.349, 10.178], [4.683, 4.481, 6.737], [7.881, 6.224, 11.32], [3.51, 8.029, 11.516], [4.38, 9.292, 16.782], [9.363, 2.188, 9.562], [3.076, 2.492, 5.974], [3.943, 1.108, 13.173], [1.167, 6.557, 10.009], [6.43, 4.784, 8.619], [9.11, 6.225, 10.29], [9.149, 4.119, 7.632], [2.011, 5.221, 16.071], [2.651, 0.53, 7.51], [2.118, 8.818, 11.252], [9.586, 7.378, 6.618], [9.504, 0.503, 5.193], [8.792, 3.213, 5.193], [6.974, 1.133, 5.003], [4.2, 8.38, 12.917], [6.045, 9.573, 6.348], [6.669, 0.035, 12.476], [5.433, 1.809, 6.89], [8.686, 4.574, 6.138], [0.971, 2.441, 11.859], [-0.02, 0.762, 13.72], [1.875, 5.601, 11.07], [1.196, 0.878, 8.144], [2.617, 0.471, 12.478], [10.424, 8.464, 5.721], [8.171, 1.988, 18.316], [2.984, 1.407, 16.582], [1.14, 2.021, 18.178], [9.939, 6.509, 14.014], [9.974, 0.636, 20.064], [3.103, 3.063, 17.691], [4.72, 7.211, 18.286], [8.209, 7.536, 18.121], [4.934, 0.674, 16.478], [9.974, 3.469, 17.835], [10.065, 8.262, 17.514], [6.385, 8.193, 17.645], [6.474, 4.415, 21.452], [3.197, 4.114, 15.885], [4.725, 8.367, 21.817], [4.874, 1.884, 18.161], [4.725, 6.999, 20.346], [4.776, 5.393, 13.911], [2.97, 3.165, 19.866], [6.474, 5.883, 20.058], [9.977, 3.164, 19.869], [9.973, 4.414, 21.455], [2.972, 0.635, 20.061], [7.886, 3.119, 14.544], [4.721, 3.118, 21.817], [1.226, 8.364, 21.818], [8.342, 4.52, 17.881], [9.973, 5.883, 20.062], [1.53, 9.411, 17.009], [1.226, 3.117, 21.829], [1.223, 0.306, 21.879], [8.224, 0.31, 21.878], [3.741, 2.7, 13.406], [8.22, 5.562, 21.876], [6.481, 3.162, 19.869], [4.725, 0.308, 21.871], [6.58, 3.204, 13.233], [4.724, 1.749, 20.345], [6.481, 8.412, 19.863], [0.875, 0.736, 16.408], [1.223, 6.998, 20.344], [1.223, 5.56, 21.876], [8.224, 7.001, 20.344], [0.548, 3.498, 13.47], [6.712, 4.388, 15.803], [1.155, 7.19, 18.254], [1.259, 4.528, 17.372], [9.66, -0.261, 17.403], [9.974, 9.661, 21.449], [2.904, 8.092, 17.69], [4.862, 4.372, 17.686], [5.921, 7.296, 15.855], [2.976, 5.884, 20.062], [6.476, 9.664, 21.448], [9.976, 8.413, 19.862], [9.485, 2.065, 13.605], [6.677, 3.435, 17.704], [6.752, 10.064, 17.058], [1.223, 1.751, 20.353], [8.226, 1.753, 20.351], [2.973, 9.66, 21.448], [8.229, 3.118, 21.828], [1.218, 1.68, 14.465], [9.666, 2.242, 16.288], [2.973, 4.413, 21.453], [6.477, 0.635, 20.058], [6.836, 1.868, 16.052], [4.726, 5.56, 21.879], [8.227, 8.367, 21.819], [5.014, 5.461, 15.818], [2.973, 8.412, 19.861], [4.347, 0.305, 14.576], [10.202, -0.208, 14.945], [8.315, 6.65, 12.8], [8.219, 0.755, 16.931], [4.977, 3.932, 12.889], [3.346, 1.989, 10.813], [2.923, 6.574, 16.279], [1.066, 5.221, 14.791], [5.166, 8.737, 14.498], [7.931, 1.082, 10.233], [9.297, 4.491, 14.079]]}, "run_times": ["melt and quench of 2 cells with the learned potential PET-MAD, 64 runs (154 atoms): 1,962 to 5,348 s each on 4 vCPUs (AMD EPYC, Intel Xeon).", "r²SCAN relaxation, 128 runs (154 atoms): 89 to 797 s each on 16 vCPUs (AMD EPYC, Intel Xeon).", "HSE06 single point, 4 runs (154 atoms): 390 to 873 s each on 16 vCPUs (AMD EPYC, Intel Xeon)."]}